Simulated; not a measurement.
{"formula": "Nb2CrB2", "space_group": "P4/mbm", "property": "relaxed structure and formation energy", "method": {"name": "r²SCAN", "program": "dft", "known_error": "On magnetic metals in our tests, it missed measured formation enthalpies by 0.08 eV per atom and volumes by 2% on average."}, "notes": ["A learned potential took the relaxation's first steps, and DFT finished it. No distortion of lower symmetry was looked for, except any that an order of spins or orbitals brings, so the crystal may be unstable against one.", "The hull is built from a list of measured and predicted phases of these elements, in the same method. Most of those were relaxed by a learned potential and then loosely by DFT, which in a few left the potential's cell as it was.", "In our tests the cohesive energies of 22 transition metals missed by 0.4 eV per atom on average, and a compound carries its elements' errors in proportion.", "The states at the Fermi level are averaged over about 0.1 eV.", "The formation energy is relative to bcc Nb, antiferromagnetic bcc Cr and α-rhombohedral B.", "Our list of phases has no other structure of this formula, so none was compared.", "r²SCAN puts the magnetic metals Cr, Fe and Co too low in energy beside many of their compounds, so one that has been made can seem unstable, most of all where that element is among its competing phases. In our tests, the formation energies of CoSb, Co₂P, Zr₂Co, HfCo₂, FeGe, FeSi and Cr₃Si lay about 0.1 to 0.2 eV per atom above measured ones, but those of Pt's alloys with Cr or Fe (CrPt₃, FePt, FePt₃ and Fe₃Pt) lay about as far below."], "caution": "Some of these results are doubtful; see the notes after them.", "values": {"formation_energy_eV_per_atom": -0.658, "energy_above_hull_meV_per_atom": 23, "cohesive_energy_eV_per_atom": 6.4, "band_gap_eV": 0.0, "states_at_fermi_level_per_eV_per_atom": 0.27, "unenhanced_sommerfeld_coefficient_mJ_per_K2_per_mol_of_atoms": 0.64, "density_g_per_cm3": 7.54, "volume_Å3_per_atom": 11.42, "magnetic_order": "ferromagnetic", "kind_of_order_is_decided_in_this_method": false, "net_moment_μB_per_formula_unit": 0.16, "dimensions_of_bonding": 3, "is_polar": false, "nearest_neighbours_Å": {"B–B": 1.85, "Nb–B": 2.39, "Cr–B": 2.41}, "neighbours": {"Nb": "6 B (2 at 2.39 and 4 at 2.41 Å), 4 Cr at 2.71 Å and 7 Nb (1 at 3.04, 4 at 3.08 and 2 at 3.24 Å)", "Cr": "4 B at 2.41 Å and 8 Nb at 2.71 Å", "B": "1 B at 1.85 Å, 6 Nb (2 at 2.39 and 4 at 2.41 Å) and 2 Cr at 2.41 Å"}, "shortest_distances_of_other_pairs_Å": {"Cr–Cr": 3.24}, "lowest_mixture_of_other_formulas": [{"formula": "NbB", "space_group": "Cmcm", "share_of_atoms": 0.8, "formation_energy_eV_per_atom": -0.851, "structure_is_from": "the Materials Project"}, {"formula": "Cr", "share_of_atoms": 0.2}], "energy_above_that_mixture_meV_per_atom": 23}, "structure": {"cell": {"a": 5.937, "c": 3.24}, "sites": [["Nb", "4g", 0.1811, 0.6811, 0], ["Cr", "2b", 0, 0, 0.5], ["B", "4h", 0.39, 0.89, 0.5]], "relaxed_in": "r²SCAN", "before_relaxation": {"source": "a calculated one from the Materials Project", "space_group": "P4/mbm", "cell": {"a": 5.954, "c": 3.256}, "sites": [["Nb", "4g", 0.1809, 0.6809, 0], ["Cr", "2b", 0, 0, 0.5], ["B", "4h", 0.39, 0.89, 0.5]]}}, "notes_on_the_results": {"notes": ["The relaxed crystal is itself among the listed phases, one from the Materials Project, and the Materials Project or the COD lists a sample in its space group.", "The magnetic order is undecided, since the lowest states are too close to rank with confidence. DFT often gives a metal weak moments that the real one lacks, so this one's may not be real.", "Its electrons could fill whole bands, but these overlap the next by at least 0.70 eV."]}, "run_times": {"relaxation_and_ground_state": ["r²SCAN single point, 11 runs (10 atoms): from 5 s (384 k-points, light settings) to 64 s (720 k-points, spin-polarised) on 4 vCPUs, summing to 6.2 min.", "r²SCAN single point, 9 runs (20 atoms, 192 k-points, spin-polarised, light settings): 15 to 50 s each on 16 vCPUs (AMD EPYC), summing to 3.8 min.", "r²SCAN relaxation, 4 runs (10 atoms): from 19 s (720 k-points, 4 steps) to 66 s (300 k-points, spin-polarised, 9 steps) on 16 vCPUs (AMD EPYC), summing to 3.2 min.", "r²SCAN single point with band energies (10 atoms, 720 k-points, bands at 198 k-points, spin-polarised): 24 s on 16 vCPUs (AMD EPYC).", "Together these used 2.4 vCPU-hours."]}}